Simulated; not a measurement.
{"formula": "Cs3Cd2GeBr9", "space_group": "P-3m1", "property": "orbital make-up of the electronic states", "method": {"name": "r²SCAN+rVV10, with Löwdin's projections of the states", "program": "our DFT code", "known_error": "In our tests on 61 crystals, our DFT code and VASP agreed within 0.05 eV on a centre and 1 point on a share nine times in ten, but another choice of orbitals often changes a share by 10 to 60% of itself, and typically moves a centre by 0.1 eV, or by 0.3 for an early metal's d and 0.7 for a metal's p."}, "notes": ["Our DFT code projects the states on free atoms' orbitals, made orthogonal by Löwdin's method, and our own script averages over energy, so counts and shares are approximate.", "A shell's centre is the mean energy of the middle 80% of its filled states, over all its element's atoms, and its marks are the means around their 10% and 90% points. Its count includes its share of the bonds, so a formally empty shell has one too.", "In our tests against measurement (in arXiv:1505.05245 and arXiv:2007.11150), r²SCAN put the d states of Zn and Cd 1.6 to 3.2 eV too high.", "Energies are from the valence-band top, and states are counted down to −17 eV. A shell may have gaps between its marks, so its centre is a mean and needn't be a level. Weight in a distant band can pull a mark far out, and the centre too.", "The shares of the highest filled and the lowest empty state are means over any states that are degenerate with them. Those within 0.3 eV can differ, since a flatter band nearby can outweigh that state.", "The empty d shell of Cs isn't projected on, so the other atoms' shares take in part of that weight.", "These states are calculated without spin–orbit coupling, which would split Br 4p and Cs 5p.", "The remaining notes are on the crystal's structure and ground state.", "The gap of a halide in r²SCAN+rVV10 is typically 25 to 35% too narrow, by our tests."], "caution": "Some of these results are doubtful; see the notes after them.", "structure": {"cell": {"a": 7.774, "c": 9.519}, "sites": [["Cs", "1a", 0, 0, 0], ["Cs", "2d", "1/3", "2/3", 0.3332], ["Cd", "2d", "1/3", "2/3", 0.8332], ["Ge", "1b", 0, 0, 0.5], ["Br", "3e", 0.5, 0, 0], ["Br", "6i", 0.1667, 0.8333, 0.6664]], "relaxed_in": "r²SCAN+rVV10", "starting_structure": "a calculated one from the Alexandria database"}, "values": {"filled_shells": {"Cs 5p": {"electrons_per_atom": 6.0, "centre_eV": -7.44, "lower_mark_eV": -7.5, "upper_mark_eV": -7.4}, "Cd 4d": {"electrons_per_atom": 10.0, "centre_eV": -8.17, "lower_mark_eV": -8.4, "upper_mark_eV": -8.0}, "Ge 4s": {"electrons_per_atom": 1.9, "centre_eV": -6.34, "lower_mark_eV": -10.0, "upper_mark_eV": -0.4}, "Ge 4p": {"electrons_per_atom": 1.6, "centre_eV": null, "lower_mark_eV": null, "upper_mark_eV": -2.3}, "Br 4p": {"electrons_per_atom": 5.6, "centre_eV": -2.13, "lower_mark_eV": -4.2, "upper_mark_eV": -1.2}}, "shares_within_0.3_eV_of_the_valence_band_top_percent": {"Br 4p": 71, "Ge 4s": 23, "Cd 4d": 2, "the rest": 3}, "shares_within_0.3_eV_of_the_conduction_band_bottom_percent": {"Ge 4p": 26, "Br 4p": 10, "the rest": 64}, "shares_of_the_highest_filled_state_percent": {"Br 4p": 73, "Ge 4s": 23, "Cd 4d": 3, "the rest": 2}, "shares_of_the_lowest_empty_state_percent": {"Ge 4p": 27, "Br 4p": 6, "the rest": 67}}, "ground_state": {"method": "r²SCAN+rVV10", "program": "our DFT code", "energy_above_hull_meV_per_atom": 16, "magnetic_order": "none"}, "notes_on_the_results": {"notes": ["Part of Ge 4p lies far down, among the s bands, which pull its lower mark down to −14.5 eV, and can pull its centre too, which comes out at −5.09 eV, so neither is given as a value.", "The highest energy at which Cs 5p holds most of the states is −7.35 eV, and the next band begins 1.85 eV above that.", "The rest of the states lies in shells that aren't named, such as most elements' outer s, or in no orbital, as between the atoms. At the conduction-band bottom it is so large that the named shells are a poor description. Most metals' empty p shells aren't projected on, so their neighbours' counts and shares take in part of that weight."]}, "run_times": {"this_property": ["Our DFT code, r²SCAN+rVV10 single point with density of states (15 atoms, 48 k-points, 486-point k-mesh for the density of states): 42 s on 16 vCPUs (Intel Xeon)."]}}